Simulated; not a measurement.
{"formula": "LuCuSi", "space_group": "P6_3/mmc", "property": "surface energy and work function", "of": {"face": "(0 0 0 1)", "termination": "half a plane of Lu, with CuSi at 1.82 Å beneath it as cut"}, "method": {"name": "r²SCAN on a slab", "program": "dft", "known_error": "In our r²SCAN tests, work functions were 0.2 eV too low on average and up to 0.7 (37 faces of 16 crystals), and five elements' mean surface energies within 21% of measurement; compounds' are untested."}, "notes": ["The surface stress is rough: in our test on one face of a metal, it went from 0.8 to 1.9 N/m with the mesh and the thickness.", "The cut leaves half of one plane on each side, and a face that ends in a whole plane can have very different values.", "The cut breaks 21.0 Lu–Cu (2.97 Å), 21.0 Lu–Si (2.97 Å) and 7.0 Lu–Lu (3.64 Å) bonds per nm², for the two new faces together.", "The slab is bare and stoichiometric. A learned potential (PET-OMat) chose its cut and starting positions, from which r²SCAN relaxed it, with its middle held. A reconstruction may have been missed, and no other thickness was tried."], "structure": {"cell": {"a": 4.066, "c": 7.275}, "sites": [["Lu", "2a", 0, 0, 0], ["Cu", "2c", "1/3", "2/3", 0.25], ["Si", "2d", "1/3", "2/3", 0.75]], "relaxed_in": "r²SCAN", "starting_structure": "a measured one from the Crystallography Open Database", "slab": {"atoms": 24, "thickness_A": 14.5, "surface_cell": {"a": 4.07, "b": 7.04, "gamma": 90.0}}}, "values": {"surface_energy_J_per_m2": 1.77, "work_function_eV": 2.24, "tensile_surface_stress_averaged_over_directions_N_per_m": -0.1, "outer_atoms_move_out_from_slab_middle_A": {"Lu": -0.31}}, "ground_state": {"method": "r²SCAN", "program": "dft", "energy_above_hull_meV_per_atom": 0, "magnetic_order": "none"}, "notes_on_the_results": {"notes": ["Another cut of this face gives 1.9 J/m², as the mean of its two sides."]}, "run_times": {"this_property": ["The learned potential PET-OMat, first guess at the structure, which DFT may not use (6 atoms): 15 s on 4 vCPUs (AMD EPYC).", "The learned potential PET-OMat, screening and relaxations of candidate slabs, 3 runs (at most 112 atoms): from 40 s (1 face) to 6.1 min (13 faces) on 16 vCPUs (AMD EPYC), summing to 8.1 min.", "r²SCAN relaxation in a fixed cell, 5 runs (cell with vacuum): from 20 s (12 atoms, 81 k-points, 6 steps) to 96 s (30 atoms, 36 k-points, 6 steps) on 16 vCPUs, summing to 5.2 min.", "r²SCAN single point, 5 runs: from 29 s (12 atoms, 1,008 k-points) to 1.7 min (30 atoms, 84 k-points, cell with vacuum) on 16 vCPUs (Intel Xeon), summing to 6.5 min.", "r²SCAN single point, 4 runs: from 20 s (6 atoms, 1,764 k-points) to 2.7 min (6 atoms, 2,184 k-points) on 4 vCPUs (Intel Xeon), summing to 5.2 min.", "Together these used 5.6 vCPU-hours.", "These runs were for 5 cuts of its faces together."]}}